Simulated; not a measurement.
{"series": "Cr on C's site in 4H-SiC, at each charge, as a scatterer of heat", "what_changes": "the charge", "about": "These values are gathered from the members' own records, and the series may have further members that aren't given here. A pair of members is compared in the methods that have both. The methods disagree on it if two put it in opposite orders, each by more than any stated margin, and it's otherwise too close to tell if one is within that margin. Signs are counted likewise. A percentage is null where the mean size is within the margin. Agreement between methods doesn't show that they're right.", "quantities": [{"quantity": "the thermal resistivity that 1e20 defects per cm³ add at 300 K, in m K/kW", "methods_and_checks": ["Each value is from VASP's force constants in that method, our T-matrix for one defect, and phono3py's Boltzmann equation, with our own sum over the three lowest branches. HSE06 and PBEsol take part of their force constants from r²SCAN, so the three aren't independent. Scattering by free carriers is left out, and for dopants that give them the measured added resistivity is typically four times r²SCAN's. For other impurities r²SCAN's is typically off by a factor of 1.6, either way. Both missed our pass mark of 1.5. Defects nearly always lower the conductivity, so the tally of signs says little here."], "members": [{"member": "a charge of +1", "note": "It's at 2a (0, 0, 0.1874). In r²SCAN the guest has moved 1.3 Å off the site of the C that it replaces, so it isn't a plain substitution, and is more like an interstitial beside a vacancy.", "r²SCAN": 4.62, "HSE06": 4.56, "PBEsol": 5.53}, {"member": "a charge of 0", "note": "It's at 2a (0, 0, 0.1874). In r²SCAN the guest has moved 1.1 Å off the site of the C that it replaces, so it isn't a plain substitution, and is more like an interstitial beside a vacancy.", "r²SCAN": 4.28, "HSE06": 4.41, "PBEsol": 4.7}], "agreement": {"all methods": {"on_each_member's_sign": {"agree": 2, "disagree": 0}, "on_each_pair's_order": {"agree": 1, "disagree": 0}}, "HSE06 against r²SCAN": {"on_each_member's_sign": {"agree": 2, "disagree": 0}, "on_each_pair's_order": {"agree": 1, "disagree": 0}, "mean_difference": 0.035, "mean_absolute_difference_as_percent_of_the_mean_size": 2.1, "mean_absolute_difference_in_changes_between_members_as_percent_of_their_mean_size": 55.9}, "PBEsol against r²SCAN": {"on_each_member's_sign": {"agree": 2, "disagree": 0}, "on_each_pair's_order": {"agree": 1, "disagree": 0}, "mean_difference": 0.665, "mean_absolute_difference_as_percent_of_the_mean_size": 14.9, "mean_absolute_difference_in_changes_between_members_as_percent_of_their_mean_size": 144.1}}}, {"quantity": "the fall in the conductivity, as a mean over directions, at 300 K with 1e20 defects per cm³, in per cent", "methods_and_checks": ["Each value is from VASP's force constants in that method, our T-matrix for one defect, and phono3py's Boltzmann equation, with our own sum over the three lowest branches. HSE06 and PBEsol take part of their force constants from r²SCAN, so the three aren't independent. Scattering by free carriers is left out, and for dopants that give them the measured added resistivity is typically four times r²SCAN's. For other impurities r²SCAN's is typically off by a factor of 1.6, either way. Both missed our pass mark of 1.5. Defects nearly always lower the conductivity, so the tally of signs says little here."], "members": [{"member": "a charge of +1", "note": "It's at 2a (0, 0, 0.1874). In r²SCAN the guest has moved 1.3 Å off the site of the C that it replaces, so it isn't a plain substitution, and is more like an interstitial beside a vacancy.", "r²SCAN": 65.5, "HSE06": 67.4, "PBEsol": 69.6}, {"member": "a charge of 0", "note": "It's at 2a (0, 0, 0.1874). In r²SCAN the guest has moved 1.1 Å off the site of the C that it replaces, so it isn't a plain substitution, and is more like an interstitial beside a vacancy.", "r²SCAN": 63.8, "HSE06": 66.7, "PBEsol": 66.1}], "agreement": {"margin": 1.0, "all methods": {"on_each_member's_sign": {"agree": 2, "disagree": 0}, "on_each_pair's_order": {"agree": 0, "disagree": 0, "too_close_to_tell": 1}}, "HSE06 against r²SCAN": {"on_each_member's_sign": {"agree": 2, "disagree": 0}, "on_each_pair's_order": {"agree": 0, "disagree": 0, "too_close_to_tell": 1}, "mean_difference": 2.4, "mean_absolute_difference_as_percent_of_the_mean_size": 3.7, "mean_absolute_difference_in_changes_between_members_as_percent_of_their_mean_size": 58.8}, "PBEsol against r²SCAN": {"on_each_member's_sign": {"agree": 2, "disagree": 0}, "on_each_pair's_order": {"agree": 1, "disagree": 0}, "mean_difference": 3.2, "mean_absolute_difference_as_percent_of_the_mean_size": 4.9, "mean_absolute_difference_in_changes_between_members_as_percent_of_their_mean_size": 105.9}}}, {"quantity": "the guest's mean stiffness against being moved alone, as a change in per cent from that of the atom that it replaces", "methods_and_checks": ["Each value is from VASP's force constants in that method, our T-matrix for one defect, and phono3py's Boltzmann equation, with our own sum over the three lowest branches. HSE06 and PBEsol take part of their force constants from r²SCAN, so the three aren't independent. Scattering by free carriers is left out, and for dopants that give them the measured added resistivity is typically four times r²SCAN's. For other impurities r²SCAN's is typically off by a factor of 1.6, either way. Both missed our pass mark of 1.5."], "members": [{"member": "a charge of +1", "note": "It's at 2a (0, 0, 0.1874). In r²SCAN the guest has moved 1.3 Å off the site of the C that it replaces, so it isn't a plain substitution, and is more like an interstitial beside a vacancy.", "r²SCAN": -10.0, "HSE06": -11.0, "PBEsol": -10.0}, {"member": "a charge of 0", "note": "It's at 2a (0, 0, 0.1874). In r²SCAN the guest has moved 1.1 Å off the site of the C that it replaces, so it isn't a plain substitution, and is more like an interstitial beside a vacancy.", "r²SCAN": -11.0, "HSE06": -14.0, "PBEsol": -11.0}], "agreement": {"margin": 2.0, "all methods": {"on_each_member's_sign": {"agree": 2, "disagree": 0}, "on_each_pair's_order": {"agree": 0, "disagree": 0, "too_close_to_tell": 1}}, "HSE06 against r²SCAN": {"on_each_member's_sign": {"agree": 2, "disagree": 0}, "on_each_pair's_order": {"agree": 0, "disagree": 0, "too_close_to_tell": 1}, "mean_difference": -2.0, "mean_absolute_difference_as_percent_of_the_mean_size": 19.0, "mean_absolute_difference_in_changes_between_members_as_percent_of_their_mean_size": null}, "PBEsol against r²SCAN": {"on_each_member's_sign": {"agree": 2, "disagree": 0}, "on_each_pair's_order": {"agree": 0, "disagree": 0, "too_close_to_tell": 1}, "mean_difference": 0.0, "mean_absolute_difference_as_percent_of_the_mean_size": 0.0, "mean_absolute_difference_in_changes_between_members_as_percent_of_their_mean_size": null}}}]}